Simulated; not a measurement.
{"material": "amorphous SiO₂/largely crystalline HfO₂ with an oxide layer of 75% Li and 25% Mo", "family": "dipole layers between amorphous silica and largely crystalline hafnia", "design": {"dopant": "Mo", "codopant": "Li", "share": 75}, "added_cations_1e14_per_cm2": {"Li": 5.44, "Mo": 1.81}, "method": "Learned potentials made this structure. NEP89 quenched the two films, and PET-MAD relaxed them, and then, with every mass set to 25 u, melted the middle of the stack at 5000 K, held it at 3200 K for 4.5 ps, cooled it to 1400 K in 9 ps and then to 100 K, and relaxed it. r²SCAN at 500 eV (PAW, Γ point, dipole correction) then relaxed it for up to 12 steps, towards 0.12 eV/Å. Atoms tagged 0 stayed where the potentials put them, and those tagged 2 moved as one body. The undoped stacks' and crystalline oxides' values were calculated beforehand in the DFT code, with the same PAW files. A threshold shift is the vacuum step of a blank, which is the same stack with a layer of HfO₂, less this stack's.", "check_against_measurements": "This method missed its check: for six elements, differences between mean shifts were 0.32 V off, where 0.25 was allowed and predicting no change gives 0.44. That supports a large change's direction, and not its size. The other quantities are unchecked. No measured shift was compared for Li. No measured shift was compared for Mo.", "limits": "There is no silicon channel, gate metal or fixed charge, and the layer was put at the interface by hand. The potentials have no explicit long-range electrostatics. PET-MAD's energies favour large dipoles more than r²SCAN's do, so it probably exaggerates differences between layers. The slab's free faces can set its gap. The melt's height is fixed by an assumed volume for each oxide, which the added thickness mostly repeats.", "note": "This is one small glass. Its step scatters from glass to glass by 0.6 to 1.2 V, depending on the layer, so only the mean of many is a prediction. A state's shares are as the DFT code divides it among the atoms, and another division would give other shares.", "zero_of_the_shifts": "The blank only adds HfO₂ to HfO₂, which should shift nothing, yet its vacuum step lies 0.26 ± 0.05 V from that of the stack with no layer, for an unknown cause. So the zero of these shifts is unsure by about that much, and those from the blank were mostly more negative than the measured ones.", "threshold_shift_of_all_cells_V": {"mean": -0.818, "standard_error": 0.082, "cells": 128, "mean_from_the_stack_with_no_layer": -0.553}, "r2SCAN": {"vacuum_step_hafnia_less_silica_eV": -1.49, "slab_gap_eV": 2.454, "highest_filled_state_shares": {"O": 0.94, "Si": 0.04, "Hf": 0.0, "Li": 0.02, "Mo": 0.0}, "lowest_empty_state_shares": {"O": 0.38, "Si": 0.0, "Hf": 0.05, "Li": 0.0, "Mo": 0.56}, "threshold_shift_V": -0.155, "largest_force_left_eV_per_angstrom": 0.332, "dopants": {"Li": {"effective_coordination_number": 2.86, "oxygen_bond_angstrom": 1.963, "share_of_its_oxygens_on_Si": 0.69, "share_of_its_oxygens_on_Hf": 0.23}, "Mo": {"effective_coordination_number": 4.16, "oxygen_bond_angstrom": 1.801, "share_of_its_oxygens_on_Si": 0.11, "share_of_its_oxygens_on_Hf": 0.67}}, "Si_O_Si_bridges": 41, "oxygens_on_one_Si": 14, "O_O_bonds": 0}, "structure_from_the_learned_potentials": {"cell_angstrom": [10.5, 10.5, 28.0], "elements": "O O O O O O Si Si Si O O O Si O Si Si Si Si O O O O O Si O O O Si O O Si O O O Si O O O Si O O Si O O O O O Si Si O Si O O O O O Si O O Si O Si O Si Si Si O O Si O O O O Hf Hf O Hf Hf O O Hf O O O Hf O O O O O O O Hf O Hf O O O O O Hf Hf O O O Hf Hf Hf O Hf O Hf O O O Hf O Hf O O O O O Hf O O O O O Hf O O Hf O Hf O O O Hf O O Hf Hf O Li O O Li O O Mo O Li O Li O Li O Li Mo O", "tags": "11001100000011010001100001110101101101101100000100001011100001010101011112222112122221212122212121222122211211112112121221211112221211111111221211111111111111111", "positions_angstrom": [[9.606, 8.083, 12.1], [3.469, 5.272, 10.598], [2.245, 6.961, 5.867], [9.739, 0.756, 5.08], [0.702, 10.012, 9.523], [7.557, 10.38, 9.735], [4.377, 3.445, 6.648], [8.325, 4.834, 6.428], [2.793, 5.748, 6.795], [3.972, 4.904, 6.016], [1.731, 2.239, 8.718], [9.006, 8.667, 5.408], [3.955, 0.378, 11.429], [2.487, 1.578, 14.428], [6.05, 4.673, 8.656], [7.094, 4.643, 11.487], [5.438, 9.182, 6.484], [8.047, 7.608, 6.205], [8.058, 1.578, 6.851], [0.005, 1.65, 10.791], [3.602, 7.819, 10.359], [2.16, 9.079, 7.617], [0.265, 2.458, 6.657], [9.608, 6.411, 8.439], [4.755, 3.789, 8.208], [6.932, 4.126, 9.908], [3.86, 6.772, 12.713], [0.34, 8.55, 13.147], [3.973, 8.956, 5.809], [1.459, 5.304, 14.615], [6.451, 1.424, 6.728], [5.632, 4.968, 12.11], [3.396, 4.077, 13.042], [10.213, 9.863, 7.287], [9.361, 6.535, 11.621], [10.326, 5.532, 12.44], [1.187, 9.284, 5.21], [5.545, 6.121, 9.249], [5.557, 3.854, 16.396], [9.506, 5.06, 7.541], [9.561, 6.198, 10.031], [4.027, 5.218, 12.134], [5.422, 9.258, 8.127], [1.712, 4.614, 7.267], [3.032, 2.526, 6.534], [6.487, 8.022, 6.078], [5.645, 2.652, 6.016], [3.979, 6.452, 9.566], [9.346, 2.083, 5.991], [3.34, 6.514, 8.108], [2.411, 8.58, 6.081], [6.914, 4.845, 7.275], [4.573, 1.552, 12.342], [8.411, 7.38, 7.814], [0.514, 10.092, 13.599], [0.143, 7.634, 14.498], [1.226, 1.13, 9.898], [0.404, 7.352, 8.21], [8.251, 6.157, 5.491], [1.647, 2.975, 7.289], [6.047, 0.08, 5.925], [3.183, 8.063, 11.927], [5.942, 1.275, 8.261], [0.069, 4.785, 13.928], [10.173, 9.781, 5.666], [6.095, 10.39, 9.136], [8.738, 3.546, 5.507], [5.01, 0.029, 10.31], [0.667, 8.96, 8.231], [9.308, 5.243, 14.912], [1.608, 8.023, 12.232], [7.945, 3.472, 12.117], [1.956, 6.762, 19.312], [2.0, 4.21, 21.388], [8.997, 4.204, 21.394], [0.248, 0.069, 21.096], [0.253, 6.794, 22.489], [7.318, 5.566, 18.58], [9.462, 9.445, 18.918], [7.251, 5.319, 21.109], [7.381, 2.389, 18.794], [7.251, 0.07, 21.103], [5.502, 5.65, 22.92], [0.232, 2.79, 20.905], [3.749, 1.541, 22.489], [5.545, 0.75, 14.896], [1.998, 0.401, 22.906], [6.984, 8.876, 13.739], [5.497, 2.838, 22.873], [2.146, 1.689, 18.874], [2.008, 8.094, 22.852], [3.767, 8.043, 20.9], [0.244, 1.542, 22.488], [5.715, 3.62, 14.819], [3.758, 6.796, 22.488], [3.499, 7.177, 17.055], [9.004, 8.091, 22.866], [5.49, 4.135, 19.336], [2.004, 5.654, 22.912], [1.992, 2.84, 22.855], [5.503, 9.455, 21.384], [8.848, 10.396, 17.053], [9.0, 0.396, 22.914], [3.753, 0.07, 21.094], [5.508, 8.092, 22.864], [5.166, 0.481, 16.979], [4.169, 2.499, 13.974], [5.503, 4.205, 21.396], [7.132, 6.386, 16.648], [3.809, 2.664, 18.841], [0.645, 7.25, 16.902], [9.216, 6.877, 16.154], [5.495, 0.395, 22.912], [9.09, 6.605, 18.266], [2.669, 4.299, 19.035], [7.247, 1.542, 22.496], [5.692, 8.977, 16.966], [8.999, 9.455, 21.387], [5.632, 6.791, 18.724], [9.006, 5.648, 22.918], [3.757, 2.791, 20.907], [7.184, 0.973, 17.219], [3.755, 5.318, 21.104], [1.835, 10.489, 15.385], [2.584, 8.74, 14.849], [4.727, 5.161, 16.872], [8.513, 4.094, 19.283], [8.991, 2.839, 22.872], [7.245, 2.788, 20.911], [2.001, 9.459, 21.38], [4.545, 2.597, 16.823], [0.25, 5.316, 21.103], [3.676, 6.003, 18.888], [7.317, 0.832, 12.519], [0.539, 0.66, 18.952], [9.17, 1.486, 18.669], [8.505, 0.567, 15.007], [7.776, 6.135, 11.811], [0.364, 7.798, 18.862], [6.978, 3.794, 17.259], [0.247, 8.041, 20.903], [7.256, 6.795, 22.495], [1.993, 7.021, 15.474], [7.257, 8.04, 20.906], [7.375, 1.767, 10.888], [3.775, 9.512, 12.329], [2.54, 0.863, 10.82], [9.832, 3.2, 11.726], [8.546, 8.682, 16.202], [5.298, 7.122, 14.932], [5.384, 7.235, 16.633], [3.276, 0.12, 16.749], [6.241, 7.165, 13.171], [1.595, 9.448, 19.248], [9.293, 10.442, 10.267], [0.368, 0.268, 16.863], [0.691, 1.536, 13.009], [5.402, 1.3, 18.914], [8.424, 3.366, 13.971], [7.091, 0.078, 14.031], [10.408, 3.229, 13.588]]}, "structure_after_r2SCAN": {"cell_angstrom": [10.5, 10.5, 28.0], "elements": "O O O O O O Si Si Si O O O Si O Si Si Si Si O O O O O Si O O O Si O O Si O O O Si O O O Si O O Si O O O O O Si Si O Si O O O O O Si O O Si O Si O Si Si Si O O Si O O O O Hf Hf O Hf Hf O O Hf O O O Hf O O O O O O O Hf O Hf O O O O O Hf Hf O O O Hf Hf Hf O Hf O Hf O O O Hf O Hf O O O O O Hf O O O O O Hf O O Hf O Hf O O O Hf O O Hf Hf O Li O O Li O O Mo O Li O Li O Li O Li Mo O", "tags": "11001100000011010001100001110101101101101100000100001011100001010101011112222112122221212122212121222122211211112112121221211112221211111111221211111111111111111", "positions_angstrom": [[9.556, 7.819, 12.1], [3.452, 5.168, 10.537], [2.245, 6.961, 5.867], [9.739, 0.756, 5.08], [0.717, 9.979, 9.518], [7.346, 10.376, 9.902], [4.377, 3.445, 6.648], [8.325, 4.834, 6.428], [2.793, 5.748, 6.795], [3.972, 4.904, 6.016], [1.731, 2.239, 8.718], [9.006, 8.667, 5.408], [3.77, 0.292, 11.428], [2.373, 1.202, 14.509], [6.05, 4.673, 8.656], [7.01, 4.41, 11.469], [5.438, 9.182, 6.484], [8.047, 7.608, 6.205], [8.058, 1.578, 6.851], [-0.212, 1.601, 10.536], [3.612, 7.736, 10.36], [2.16, 9.079, 7.617], [0.265, 2.458, 6.657], [9.608, 6.411, 8.439], [4.755, 3.789, 8.208], [6.896, 4.04, 9.874], [3.781, 6.614, 12.692], [0.3, 8.25, 13.111], [3.973, 8.956, 5.809], [1.282, 4.823, 14.543], [6.451, 1.424, 6.728], [5.562, 4.81, 12.11], [3.298, 3.923, 12.981], [10.213, 9.863, 7.287], [9.308, 6.289, 11.604], [10.243, 5.199, 12.354], [1.187, 9.284, 5.21], [5.555, 6.106, 9.265], [5.512, 2.981, 16.343], [9.506, 5.06, 7.541], [9.527, 6.109, 10.004], [3.953, 5.073, 12.087], [5.422, 9.258, 8.127], [1.712, 4.614, 7.267], [3.032, 2.526, 6.534], [6.487, 8.022, 6.078], [5.645, 2.652, 6.016], [3.981, 6.387, 9.555], [9.346, 2.083, 5.991], [3.34, 6.514, 8.108], [2.411, 8.58, 6.081], [6.914, 4.845, 7.275], [4.49, 1.372, 12.392], [8.411, 7.38, 7.814], [0.515, 9.768, 13.638], [0.146, 7.278, 14.396], [1.143, 1.125, 9.859], [0.404, 7.352, 8.21], [8.251, 6.157, 5.491], [1.647, 2.975, 7.289], [6.047, 0.08, 5.925], [3.136, 7.921, 11.904], [5.942, 1.275, 8.261], [-0.087, 4.357, 13.794], [10.173, 9.781, 5.666], [5.953, 10.41, 9.162], [8.738, 3.546, 5.507], [4.702, 0.067, 10.176], [0.667, 8.96, 8.231], [9.094, 4.737, 14.736], [1.559, 7.814, 12.146], [7.738, 3.154, 12.081], [1.691, 5.577, 19.18], [1.749, 3.047, 21.3], [8.746, 3.041, 21.306], [-0.003, -1.094, 21.009], [0.002, 5.631, 22.402], [7.085, 4.557, 18.639], [9.251, 8.405, 18.802], [7.0, 4.156, 21.022], [7.062, 1.413, 18.709], [7.0, -1.093, 21.016], [5.252, 4.487, 22.833], [-0.018, 1.628, 20.818], [3.498, 0.378, 22.402], [5.439, -0.28, 14.833], [1.747, -0.762, 22.819], [6.943, 8.261, 13.382], [5.246, 1.675, 22.786], [1.814, 0.607, 19.231], [1.757, 6.931, 22.765], [3.516, 6.88, 20.813], [-0.007, 0.379, 22.401], [5.69, 2.912, 14.735], [3.507, 5.633, 22.401], [3.246, 6.191, 16.965], [8.753, 6.928, 22.779], [5.399, 2.991, 19.239], [1.753, 4.491, 22.825], [1.741, 1.677, 22.768], [5.252, 8.292, 21.297], [8.647, 9.536, 16.967], [8.749, -0.767, 22.826], [3.502, -1.093, 21.007], [5.257, 6.929, 22.776], [5.003, -0.5, 16.826], [3.908, 2.31, 13.95], [5.252, 3.042, 21.309], [6.885, 5.486, 16.705], [3.484, 1.366, 18.647], [0.334, 6.482, 16.784], [8.859, 6.058, 16.233], [5.244, -0.768, 22.824], [8.868, 5.599, 18.26], [2.585, 3.129, 18.71], [6.996, 0.379, 22.408], [5.33, 8.002, 17.127], [8.748, 8.292, 21.299], [5.353, 5.715, 18.743], [8.755, 4.485, 22.83], [3.506, 1.628, 20.82], [6.944, 0.072, 17.082], [3.504, 4.155, 21.017], [1.692, 10.06, 15.448], [2.556, 8.344, 15.132], [4.586, 4.254, 16.758], [8.308, 3.048, 19.248], [8.74, 1.676, 22.784], [6.994, 1.626, 20.823], [1.75, 8.297, 21.293], [4.572, 1.708, 16.698], [-0.001, 4.153, 21.016], [3.44, 4.882, 18.745], [7.223, 0.462, 12.642], [0.221, -0.376, 18.991], [8.857, 0.438, 18.647], [8.459, -0.266, 14.986], [7.748, 5.847, 11.819], [0.177, 6.743, 18.789], [6.918, 2.929, 17.178], [-0.004, 6.878, 20.816], [7.005, 5.633, 22.408], [1.76, 6.536, 15.426], [7.006, 6.877, 20.818], [7.144, 1.482, 11.121], [3.627, 9.409, 12.3], [2.326, 0.9, 10.98], [9.624, 2.897, 11.641], [8.161, 7.832, 16.13], [5.21, 6.364, 14.9], [5.146, 6.284, 16.6], [3.051, -0.134, 17.007], [6.193, 6.587, 13.127], [1.368, 8.368, 19.168], [9.16, 10.571, 10.012], [0.184, -0.528, 16.856], [0.678, 1.197, 13.072], [5.208, 0.228, 18.817], [8.153, 2.94, 13.924], [7.027, -0.611, 13.954], [10.272, 2.81, 13.43]]}, "run_times": ["melt and quench of 2 cells with the learned potential PET-MAD, 64 runs (161 atoms): 2,026 to 5,312 s each on 4 vCPUs (AMD EPYC, Intel Xeon).", "r²SCAN relaxation, 128 runs (161 atoms): 101 to 1,311 s each on 16 vCPUs (AMD EPYC, Intel Xeon).", "HSE06 single point, 4 runs (161 atoms): 416 to 1,036 s each on 16 vCPUs (AMD EPYC, Intel Xeon)."]}